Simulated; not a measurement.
{"formula": "Tl2HfSb2O6", "space_group": "C2/m", "property": "spin–orbit splittings at the band edges", "method": {"name": "r²SCAN with spin–orbit coupling", "program": "dft", "known_error": "In our tests on 11 semiconductors with no atom heavier than tellurium, r²SCAN's split-off energies were typically 5% under the measured ones (in Carrier and Wei, arXiv:cond-mat/0403409), while its gaps are usually too narrow, and its spin splittings have had only one test against measurement (Sakano et al., arXiv:1205.3005)."}, "notes": ["The bands, and so the gap, were made self-consistent with spin–orbit coupling, with no atom moved.", "The crystal has an inversion, which with time reversal keeps every level twofold, so no band's spins are split.", "Coordinates of k are in the reciprocal axes of the conventional cell."], "caution": "The crystal's structure or ground state is in some doubt; see the notes after the results.", "values": {"r²SCAN_gap_without_the_coupling_eV": 1.02, "r²SCAN_gap_with_the_coupling_eV": 0.93, "valence_top_at": "zone-boundary point k = (1, 0, 0)", "conduction_bottom_at": "zone-boundary point k = (1, 0, −0.5)", "valence_spin_splitting_meV": 0, "valence_spin_splitting_coefficient_α_eV_Å": 0, "conduction_spin_splitting_meV": 0, "conduction_spin_splitting_coefficient_α_eV_Å": 0}, "structure": {"cell": {"a": 9.339, "b": 5.896, "c": 7.309, "beta": 108.29}, "sites": [["Tl", "4i", 0.2229, 0, 0.6612], ["Hf", "2a", 0, 0, 0], ["Sb", "4i", 0.4013, 0, 0.2514], ["O", "4i", 0.2278, 0, 0.0204], ["O", "8j", -0.0292, 0.2568, 0.7935]], "relaxed_in": "r²SCAN+rVV10", "starting_structure": "a calculated one from the Alexandria database"}, "ground_state": {"method": "r²SCAN+rVV10", "program": "dft", "energy_above_hull_meV_per_atom": 88, "magnetic_order": "none"}, "notes_on_the_results": {"notes": ["Without the coupling, neither edge is a threefold level that lies clear of the other bands, so no split-off energy is given.", "The remaining notes are on the crystal's structure and ground state.", "The crystal's relaxation moved far from the starting structure.", "At its size, the gap in r²SCAN+rVV10 is typically 20 to 40% too narrow, by our tests, and can be under half the real one."]}, "run_times": {"this_property": ["r²SCAN single point, 2 runs (11 atoms): 9 s (48 k-points) and 23 s (192 k-points) on 4 vCPUs (Intel Xeon).", "r²SCAN single point with band energies (11 atoms, 48 k-points, bands at 103 k-points): 7 s on 16 vCPUs (Intel Xeon).", "r²SCAN single point with band energies, 2 runs (11 atoms, 48 k-points, bands at 10 k-points): 7 to 11 s each on 4 vCPUs (Intel Xeon).", "r²SCAN+SOC single point with band energies (11 atoms, 48 k-points, with a search for the band edges over many further k-points): 9 s on 16 vCPUs (Intel Xeon).", "Together these used 7.6 vCPU-minutes."]}}